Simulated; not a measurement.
{"formula": "Sr2Pt3Zn5", "space_group": "Ibam", "property": "optical response and colour of a metal", "method": {"name": "r²SCAN", "program": "dft", "known_error": "In our tests on 21 metals, its reflectance near 633 nm missed the measured one by 4 percentage points in the median, but by 19 to 28 in copper, TiN and AuAl₂, and in an earlier test by 38 in VN."}, "notes": ["The spectrum is that of independent particles, without local fields or spin–orbit coupling. The free electrons' damping isn't calculated, but taken as 0.1 eV. The transitions between bands are smeared by 0.1 eV, and their lifetimes, which would smooth peaks and dips, are left out.", "A reflectance is a flat surface's at normal incidence, and the colour is that of its mirror reflection in daylight. They and ε are means over polarisations. The film is free-standing and has that mean ε, and the sunlight is AM1.5G. The sphere is far smaller than the wavelength, and a value for a range is a mean over photon energy.", "The lowest plasmon is taken as the first energy at which ε₁ rises through zero with an ε₂ under 2, or under 5 if that zero is sharp. The strongest peak of energy loss can lie far higher. Over 8 eV ε₁ often grazes zero, so the plasmon can be many eV wide, and another zero could have counted. Its energy hasn't been tested against measurement."], "structure": {"cell": {"a": 10.549, "b": 12.306, "c": 6.017}, "sites": [["Sr", "8j", 0.2353, 0.3704, 0], ["Pt", "4a", 0, 0, 0.25], ["Pt", "8j", 0.1163, 0.6364, 0], ["Zn", "4b", 0.5, 0, 0.25], ["Zn", "8g", 0, 0.2254, 0.25], ["Zn", "8j", 0.1483, 0.1088, 0]], "relaxed_in": "r²SCAN", "starting_structure": "a calculated one from the Alexandria database"}, "values": {"unscreened_plasma_energy_of_free_electrons_eV": 3.41, "least_unscreened_plasma_energy_over_polarisations_eV": 3.16, "polarisation_of_plasmon_and_onset": "along b", "lowest_plasmon_eV": 11.32, "interband_onset_eV": null, "reflectance_percent": {"450 nm": 52, "550 nm": 63, "633 nm": 64, "650 nm": 64}, "permittivity_at_633_nm": {"ε1": -9.1, "ε2": 16}, "interband_ε2": {"0.5 eV": 95, "0.75 eV": 47, "1 eV": 39, "1.25 eV": 27, "1.5 eV": 24, "2 eV": 15, "3 eV": 8.7, "5 eV": 4.3}, "plasmonic_quality_−ε1/ε2_at_633_nm": 0.58, "colour_CIELAB": {"L*": 83, "a*": -2, "b*": 9, "C*": 9}, "sunlight_absorbed_by_an_opaque_piece_percent": 35, "daylight_through_a_10_nm_film_percent": 31, "width_of_hyperbolic_range_eV": 0.0, "absorption_of_a_small_sphere_in_water_um2_per_um3": {"400 to 700 nm": 23, "700 to 1350 nm": 5.0}, "mean_interband_ε2_from_800_to_2500_nm": 41}, "ground_state": {"method": "r²SCAN", "program": "dft", "energy_above_hull_meV_per_atom": 37, "magnetic_order": "none"}, "notes_on_the_results": {"notes": ["The free electrons' plasma energy is 3.41 eV (3.3 along a, 3.7 along b and 3.2 along c). The plasmon is given for light polarised along b, where the crystal conducts best. That polarisation's ε₁ first rises through zero at 6.78 eV, but with an ε₂ of 2.8 that is too damped to count as a plasmon. With such a loss a zero counts only if its width is under a fifth of its energy, and this one's width is more than that energy. The lowest zero that is sharp, or has little loss, is the plasmon at 11.32 eV.", "For light polarised along b, the ε₂ of the transitions between bands is already over 1 at 0.3 eV, the lowest energy that is looked at, so no onset is given. A clear window, in which it stays under 1 just above the plasmon, is looked for only where the plasmon lies under 5 eV.", "At 633 nm, by axis, ε is −12 + 14i along a, −13 + 16i along b and −2.4 + 17i along c. Depending on the polarisation, it reflects 69% along a, 69% along b and 54% along c, a contrast of 15 points.", "The absorption of a small sphere of it in water has no strong, clear peak between 0.5 and 5 eV, but rises to 100 μm² per μm³ by 5 eV. The sphere's plasmon needs ε₁ near −3.5 and a small ε₂.", "From 6.35 eV to 6.77 eV, ε₁ is negative for one polarisation and positive for another. But to count as hyperbolic it has to be larger in size than ε₂ in both, and no such range is 0.05 eV wide. Within that stretch it comes nearest at 6.55 eV, where ε is −0.28 + 2.5i along a, −0.13 + 2.8i along b and 0.29 + 2.6i along c."]}, "run_times": {"this_property": ["r²SCAN single point with independent-particle optics (20 atoms, 160 k-points, 80-point k-mesh for the optics, 299 bands, k·p interpolation between the k-points): 49 s on 16 vCPUs (AMD EPYC)."]}}